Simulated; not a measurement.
{"formula": "ErScO2Te", "space_group": "P2_1/m", "property": "orbital make-up of the electronic states", "method": {"name": "r²SCAN, with Löwdin's projections of the states", "program": "our DFT code", "known_error": "In our tests on 61 crystals, our DFT code and VASP agreed within 0.05 eV on a centre and 1 point on a share nine times in ten, but another choice of orbitals often changes a share by 10 to 60% of itself, and typically moves a centre by 0.1 eV, or by 0.3 for an early metal's d and 0.7 for a metal's p."}, "notes": ["Our DFT code projects the states on free atoms' orbitals, made orthogonal by Löwdin's method, and our own script averages over energy, so counts and shares are approximate.", "A shell's centre is the mean energy of the middle 80% of its filled states, over all its element's atoms, and its marks are the means around their 10% and 90% points. Its count includes its share of the bonds, so a formally empty shell has one too.", "What a shell has below the lowest energy that is counted, as in the 2s bands of N, O and F, is left out, so its count can be short.", "Energies are from the valence-band top, and states are counted down to −12 eV, or −17 for Te 5s. A shell may have gaps between its marks, so its centre is a mean and needn't be a level. Weight in a distant band can pull a mark far out, and the centre too.", "The shares of the highest filled and the lowest empty state are means over any states that are degenerate with them. Those within 0.3 eV can differ, since a flatter band nearby can outweigh that state.", "The rest of the states lies in shells that aren't named, such as most elements' outer s, or in no orbital, as between the atoms. Most metals' empty p shells aren't projected on, so their neighbours' counts and shares take in part of that weight.", "The d shells of Er and Sc are wide enough to take in part of the neighbours' states, so their weight in the filled states can be too high.", "These states are calculated without spin–orbit coupling, which would split Te 5p.", "The remaining notes are on the crystal's structure and ground state.", "Er is calculated as trivalent, with its 4f electrons held in the core, so their moment and levels are left out. Its PAW file is pslibrary's, regenerated with an added f projector that was set by agreement with VASP.", "The gap in r²SCAN is typically 20 to 30% too narrow, by our tests.", "The ground state's values with spin–orbit coupling are our DFT code's without it, plus the changes that VASP finds in r²SCAN, since our DFT code can't add it with our PAW files that hold 4f electrons in the core."], "structure": {"cell": {"a": 6.579, "b": 3.959, "c": 7.397, "beta": 107.83}, "sites": [["Er", "2e", 0.1739, 0.25, 0.4258], ["Sc", "2e", 0.1451, 0.25, 0.9134], ["O", "2e", 0.9812, 0.25, 0.6286], ["O", "2e", 0.9838, 0.25, 0.1122], ["Te", "2e", 0.542, 0.25, 0.2479]], "relaxed_in": "r²SCAN", "starting_structure": "a calculated one from the Alexandria database"}, "values": {"filled_shells": {"Er 5d": {"electrons_per_atom": 1.5, "centre_eV": -4.54, "lower_mark_eV": -7.9, "upper_mark_eV": -1.7}, "Sc 3d": {"electrons_per_atom": 1.3, "centre_eV": -4.44, "lower_mark_eV": -6.3, "upper_mark_eV": -1.8}, "O 2p": {"electrons_per_atom": 4.9, "centre_eV": -4.76, "lower_mark_eV": -5.9, "upper_mark_eV": -3.2}, "Te 5s": {"electrons_per_atom": 1.7, "centre_eV": -10.79, "lower_mark_eV": -11.2, "upper_mark_eV": -9.7}, "Te 5p": {"electrons_per_atom": 4.8, "centre_eV": -2.2, "lower_mark_eV": -4.0, "upper_mark_eV": -0.9}}, "shares_within_0.3_eV_of_the_valence_band_top_percent": {"Te 5p": 81, "Er 5d": 8, "Sc 3d": 5, "O 2p": 4, "the rest": 1}, "shares_within_0.3_eV_of_the_conduction_band_bottom_percent": {"Sc 3d": 49, "Er 5d": 30, "O 2p": 6, "Te 5p": 1, "the rest": 14}, "shares_of_the_highest_filled_state_percent": {"Te 5p": 82, "Er 5d": 8, "Sc 3d": 6, "O 2p": 4, "the rest": 1}, "shares_of_the_lowest_empty_state_percent": {"Er 5d": 43, "Sc 3d": 35, "O 2p": 5, "the rest": 16}}, "ground_state": {"method": "r²SCAN", "program": "our DFT code", "energy_above_hull_meV_per_atom": 0, "magnetic_order_without_4f_moments": "none"}, "run_times": {"this_property": ["Our DFT code, r²SCAN single point with density of states (10 atoms, 112 k-points, 1,008-point k-mesh for the density of states): 35 s on 16 vCPUs (Intel Xeon)."]}}